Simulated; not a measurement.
{"formula": "Zn3In2S6", "space_group": "P3m1", "property": "Seebeck coefficient against doping and temperature", "of": {"carriers": "electrons"}, "method": {"name": "Boltzmann equation at a constant relaxation time, on HSE06's bands with spin–orbit coupling, as our own script fitted them to its levels and r²SCAN's", "program": "The DFT code and BoltzTraP2 26.3.1", "known_error": "In our tests on 16 doped crystals with gaps under 1 eV in r²SCAN, it missed 66 measured coefficients by 20 μV/K in the median, and nine in ten by under 70. Our checks add no k-points between the lines that a note describes, so a value can occasionally be off by several times what they show, above all where many bands cross near an edge, as in a supercell."}, "notes": ["Each mass is that of one parabolic band with as many electrons and the same conductivity or Seebeck coefficient. Those are of the electrons alone, and count the undoped crystal's own among them.", "The values without an axis are for grains of all orientations side by side.", "While one sign of carrier conducts, the coefficient depends on how the relaxation time changes with energy, and not on its length. The second set of values has scattering in proportion to the density of states, which in doped crystals missed measurements by more, nearly always falling short, and sometimes had the wrong sign.", "Doping only moves the Fermi level in the static crystal's bands, which is crude at 10²¹ per cm³. Phonon drag and polarons are left out, and whether the crystal can be so doped or so heated isn't calculated."], "caution": "Some of these results are doubtful; see the notes after them.", "values": {"net_doping_per_cm3": [1e+18, 1e+19, 1e+20, 1e+21], "seebeck_coefficient_microvolt_per_K": {"300 K": [-297, -125, -31, null], "600 K": [-390, -202, -65, null], "900 K": [-382, -258, -107, null]}, "seebeck_coefficient_with_scattering_by_density_of_states_microvolt_per_K": {"300 K": [-244, -79, 5, null], "600 K": [-328, -141, -9, null], "900 K": [-361, -188, -30, null]}, "seebeck_coefficient_by_axis_microvolt_per_K": {"a": {"300 K": [-298, -127, -42, null], "600 K": [-397, -210, -81, null], "900 K": [-370, -272, -126, null]}, "c": {"300 K": [-295, -122, -3, null], "600 K": [-378, -188, -18, null], "900 K": [-408, -226, -43, null]}}, "conductivity_over_relaxation_time_1e18_per_ohm_m_s": {"300 K": [0.12, 1.1, 6.8, null], "600 K": [0.1, 0.96, 6.2, null], "900 K": [0.1, 0.8, 5.6, null]}, "conductivity_over_relaxation_time_by_axis_1e18_per_ohm_m_s": {"a": {"300 K": [0.11, 1.1, 7.4, null], "600 K": [0.099, 0.94, 7.0, null], "900 K": [0.11, 0.82, 6.5, null]}, "c": {"300 K": [0.13, 1.2, 5.6, null], "600 K": [0.11, 0.99, 4.7, null], "900 K": [0.094, 0.75, 3.9, null]}}, "undoped_seebeck_coefficient_microvolt_per_K": {"600 K": -366, "900 K": -220}, "undoped_seebeck_coefficient_with_scattering_by_density_of_states_microvolt_per_K": {"600 K": -616, "900 K": -407}, "undoped_seebeck_coefficient_by_axis_microvolt_per_K": {"a": {"600 K": -235, "900 K": -133}, "c": {"600 K": -707, "900 K": -489}}, "undoped_conductivity_over_relaxation_time_1e18_per_ohm_m_s": {"600 K": 0.0028, "900 K": 0.05}, "undoped_conductivity_over_relaxation_time_by_axis_1e18_per_ohm_m_s": {"a": {"600 K": 0.0031, "900 K": 0.057}, "c": {"600 K": 0.0023, "900 K": 0.037}}, "undoped_carriers_of_each_sign_per_cm3": {"600 K": 2.2e+16, "900 K": 4.5e+17}, "fermi_level_above_the_conduction_band_bottom_eV": {"300 K": [-0.02, 0.07, 0.27, null], "600 K": [-0.11, 0.03, 0.25, null], "900 K": [-0.21, -0.03, 0.22, null]}, "conductivity_mass_in_electron_masses": {"300 K": [0.24, 0.26, 0.42, null], "600 K": [0.28, 0.29, 0.45, null], "900 K": [0.34, 0.35, 0.5, null]}, "seebeck_mass_in_electron_masses": {"300 K": [0.21, 0.22, 0.22, null], "600 K": [0.22, 0.23, 0.24, null], "900 K": [0.24, 0.24, 0.28, null]}, "highest_power_factor_over_relaxation_time_1e10_W_per_m_K2_s": {"300 K": 1.7, "600 K": 5.3, "900 K": 13}, "doping_at_that_power_factor_per_cm3": {"300 K": 8e+18, "600 K": 4e+20, "900 K": 5e+20}, "seebeck_coefficient_at_that_power_factor_microvolt_per_K": {"300 K": -139, "600 K": -62, "900 K": -92}, "with_a_coefficient_of_at_least_100_microvolt_per_K": {"highest_power_factor_over_relaxation_time_1e10_W_per_m_K2_s": {"600 K": 4.2, "900 K": 6.9}, "doping_at_that_power_factor_per_cm3": {"600 K": 2e+19, "900 K": 4e+19}, "seebeck_coefficient_at_that_power_factor_microvolt_per_K": {"600 K": -153, "900 K": -153}}, "gap_of_these_bands_eV": 0.74}, "structure": {"cell": {"a": 3.859, "c": 18.157}, "sites": [["Zn", "1a", 0, 0, 0], ["Zn", "1a", 0, 0, 0.4221], ["Zn", "1b", "1/3", "2/3", 0.5892], ["In", "1b", "1/3", "2/3", 0.1845], ["In", "1c", "2/3", "1/3", 0.7957], ["S", "1a", 0, 0, 0.2401], ["S", "1a", 0, 0, 0.556], ["S", "1a", 0, 0, 0.8764], ["S", "1b", "1/3", "2/3", 0.0461], ["S", "1b", "1/3", "2/3", 0.3847], ["S", "1b", "1/3", "2/3", 0.7232]], "relaxed_in": "r²SCAN+rVV10", "starting_structure": "a calculated one from the Materials Project"}, "ground_state": {"method": "r²SCAN+rVV10", "program": "dft", "energy_above_hull_meV_per_atom": 78, "magnetic_order": "none"}, "notes_on_the_results": {"notes": ["The bands are r²SCAN's, corrected by a fit to HSE06's own levels at 35 k-points. Near the edges the fit misses a point that is left out of it by about 1 meV, on average.", "The bands have a gap of 0.74 eV, against a gap of 0.32 eV in r²SCAN with spin–orbit coupling.", "The sums count the calculated bands' states within 1.2 eV of the band edges, with BoltzTraP2's limit on the Fermi function's argument (fd._FD_XMAX) set to 60. For the second set, our script finds the mean squared velocity at each energy in bins of 0.005 meV, on up to eight randomly shifted k-meshes.", "BoltzTraP2 interpolated the bands from 254 k-points that symmetry leaves distinct, and misses further points near the edges by about 1 meV. The crystal's lattice planes lie up to 18.2 Å apart, so each k-point near a band edge was put on a line of 16 across the zone, at right angles to those planes. As a check, the sums were repeated with lines of half as many, and with a Fourier series that is smoother from one line to the next, each time with other random shifts. That changes the given tables of Seebeck coefficients and conductivities by 1% or less, with a coefficient's size taken as at least 86 μV/K and at most 500.", "The undoped crystal's own electrons and holes change the coefficient by 10 μV/K or more up to 10¹⁸ per cm³ at 900 K, and the second set's often at heavier doping and lower temperature too. Those values hang on the gap, and on giving electrons and holes the same relaxation time.", "The undoped values hang on the gap, and the coefficient above all on the assumption that electrons and holes have the same relaxation time. At 600 K they hold only for a perfect crystal, since a real one's defects can outnumber so few carriers. At 300 K so few carriers cross the gap that they aren't given.", "A null Seebeck coefficient at one doping is where the Fermi level would lie over 0.5 eV beyond the gap, which wasn't calculated.", "The highest power factor is sought among the dopings of 10¹⁷ to 10²¹ per cm³ that give the coefficient the carriers' own sign, and leave the Fermi level within 0.5 eV of the gap. At 600 and 900 K it is still rising at one of those limits. At 600 and 900 K its coefficient is under 100 μV/K in size, so the carriers' own conduction of heat would leave a poor thermoelectric.", "The remaining notes are on the crystal's structure and ground state.", "In r²SCAN+rVV10, a gap as narrow as this crystal's is often half the real one, or less."]}, "run_times": {"this_property": ["r²SCAN single point, 2 runs (11 atoms): 10 s (36 k-points) and 13 s (200 k-points) on 4 vCPUs (Intel Xeon).", "r²SCAN single point with band energies (11 atoms, 144 k-points, bands at 79 k-points): 7 s on 16 vCPUs (AMD EPYC).", "r²SCAN single point with band energies (11 atoms, 144 k-points, bands at 12 k-points): 13 s on 4 vCPUs (Intel Xeon).", "r²SCAN+SOC single point with band energies, 4 runs (11 atoms, 144 k-points): from 14 s (bands at 5 k-points) to 24 s (bands at 35 k-points) on 16 vCPUs (AMD EPYC), summing to 78 s.", "Gaussian-process model of a hybrid's correction to the bands, 3 runs: 1 to 2 s each on 4 vCPUs (AMD EPYC), summing to 5 s.", "HSE06+SOC single point with band energies, 2 runs (11 atoms, 25 k-points, light settings): 3.6 min (bands at 12 k-points) and 4.8 min (bands at 18 k-points) on 16 vCPUs (AMD EPYC).", "r²SCAN+SOC single point with band energies, 2 runs (11 atoms, 144 k-points): 81 s (bands at 89 k-points) and 83 s (bands at 90 k-points) on 16 vCPUs (Intel Xeon).", "BoltzTraP2, band interpolation and Boltzmann transport, 3 runs (11 atoms, 14 bands): from 11 s (134 irreducible k-points) to 33 s (254 irreducible k-points) on 4 vCPUs (AMD EPYC), summing to 69 s.", "Together these used 3.5 vCPU-hours."]}}